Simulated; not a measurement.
{"formula": "Cs2LiCuCl4", "space_group": "Fddd", "property": "refractive index and optical absorption", "method": {"name": "r²SCAN+rVV10 by independent particles, moved to HSE06's gap, without excitons, local fields, phonons or spin–orbit coupling", "program": "dft", "known_error": "In our tests on 54 crystals with direct gaps over 1.2 eV, it missed the refractive index measured below the gap by 3% on average, while Abbe numbers were about a quarter too high, and absorption near the edge was often only half the measured."}, "notes": ["The onsets rest on HSE06's gap, which is too narrow in such halides, and leave out excitons, which lower a real edge and so take back part of that error. In our tests on five, that gap lay from 1.5 eV under the measured edge of absorption to 0.3 above it.", "The remaining notes are on the crystal's structure and ground state.", "r²SCAN binds monovalent Cu in halides too weakly against divalent Cu and the metal, by 0.3 to 0.5 eV for each Cu atom in our tests against measurement. So it makes the real CuCl, CuBr and CuI unstable, and halides with less Cu too stable.", "r²SCAN+rVV10 puts Cu's and Ag's filled d levels too high, so such a compound's gap is typically 1 to 2 eV too narrow, and can close."], "structure": {"origin_choice": 2, "cell": {"a": 5.675, "b": 13.386, "c": 23.848}, "sites": [["Cs", "16g", 0.125, 0.125, 0.4483], ["Li", "8a", 0.125, 0.125, 0.125], ["Cu", "8b", 0.125, 0.125, 0.625], ["Cl", "32h", 0.122, 0.2748, 0.9281]], "relaxed_in": "r²SCAN+rVV10", "starting_structure": "a calculated one from the Alexandria database"}, "values": {"refractive_index_at_long_wavelengths": 1.67, "electronic_permittivity": 2.79, "refractive_index_at_589_nm": 1.69, "refractive_index_at_589_nm_by_polarisation": {"along a": 1.7, "along b": 1.69, "along c": 1.68}, "birefringence_at_long_wavelengths": 0.018, "birefringence_at_589_nm": 0.019, "abbe_number": 45, "onset_of_direct_absorption_at_1_per_μm_eV": 4.74, "onset_above_band_gap_eV": 0.29, "onset_of_direct_absorption_at_10_per_μm_eV": 5.76, "direct_absorption_at_589_nm_per_μm": 0, "efficiency_of_an_ideal_solar_cell_0.5_μm_thick_by_direct_absorption_percent": 0.0}, "ground_state": {"method": "r²SCAN+rVV10", "program": "dft", "energy_above_hull_meV_per_atom": 11, "magnetic_order": "none"}, "notes_on_the_results": {"notes": ["Every transition is moved up by 1.35 eV, which makes the least direct gap 4.44 eV, as in HSE06. That is also its band gap.", "The transition across r²SCAN+rVV10's least direct gap, at Γ, is weak: its Kane energy 2|p|²/m is 0.22 eV, as a mean over polarisations (0.00 along a, 0.00 along b and 0.67 along c). The first transition at that point whose mean Kane energy is 1 eV or more lies 2.93 eV higher.", "Some polarisation reaches 1 per μm at 4.61 eV, and at 4.91 eV all of them do, a spread of 0.29 eV. By axis, it is first reached at 4.74 eV along a, 4.91 eV along b and 4.61 eV along c.", "Up to 11 eV, the mean ε₂, smoothed by 0.1 eV, has peaks of 0.78 at 6.4 eV and 4.0 at 9.9 eV."]}, "run_times": {"this_property": ["HSE06 single point with band energies (16 atoms, 15 k-points, bands at 5 k-points): 13 s on 16 vCPUs (AMD EPYC).", "r²SCAN+rVV10 single point with independent-particle optics (16 atoms, 48 k-points, 24-point k-mesh for the optics, 149 bands, k·p interpolation between the k-points): 77 s on 4 vCPUs (Intel Xeon).", "r²SCAN+rVV10 single point with independent-particle optics (16 atoms, 48 k-points, 1 k-point for the optics, 35 empty bands): 52 s on 4 vCPUs (Intel Xeon).", "Together these used 12 vCPU-minutes."]}}